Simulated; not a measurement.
{"formula": "IrSn", "space_group": "P6_3/mmc", "property": "surface energy and work function", "of": {"face": "(0 0 0 1)", "terminations": ["Sn, with Ir at 1.41 Å beneath it as cut", "Ir, with Sn at 1.41 Å beneath it as cut"]}, "method": {"name": "r²SCAN on a slab", "program": "dft", "known_error": "In our r²SCAN tests, work functions were 0.2 eV too low on average and up to 0.7 (37 faces of 16 crystals), and five elements' mean surface energies within 21% of measurement; compounds' are untested."}, "notes": ["The surface stress is rough: in our test on one face of a metal, it went from 0.8 to 1.9 N/m with the mesh and the thickness.", "The cut breaks 21.8 Ir–Sn (2.70 Å) and 7.3 Ir–Ir (2.82 Å) bonds per nm², for the two new faces together.", "The slab's two sides differ, so its energy and stress are their means, and any pair of numbers is in the order of the terminations.", "The slab is bare and stoichiometric. A learned potential (PET-OMat) chose its cut and starting positions, from which r²SCAN relaxed it, with its middle held. A reconstruction may have been missed, and no other thickness was tried.", "The values leave out spin–orbit coupling."], "values": {"mean_surface_energy_J_per_m2": 2.1, "work_function_eV": [3.57, 3.89], "mean_tensile_surface_stress_averaged_over_directions_N_per_m": -1.3, "outer_atoms_move_out_from_slab_middle_A": [{"Sn": -0.25}, {"Ir": -0.16}]}, "structure": {"cell": {"a": 3.989, "c": 5.634}, "sites": [["Ir", "2a", 0, 0, 0], ["Sn", "2c", "1/3", "2/3", 0.25]], "relaxed_in": "r²SCAN", "starting_structure": "a measured one from the Crystallography Open Database", "slab": {"atoms": 12, "thickness_A": 16.9, "surface_cell": {"a": 3.99, "b": 3.99, "gamma": 120.0}}}, "ground_state": {"method": "r²SCAN", "program": "dft", "energy_above_hull_meV_per_atom": 0, "magnetic_order": "none"}, "notes_on_the_results": {"notes": ["Another cut of this face gives 2.02 J/m²."]}, "run_times": {"this_property": ["The learned potential PET-OMat, first guess at the structure, which DFT may not use (4 atoms): 9 s on 4 vCPUs (AMD EPYC).", "The learned potential PET-OMat, screening and relaxations of candidate slabs, 3 runs (at most 112 atoms): from 22 s (1 face) to 1.8 min (13 faces) on 16 vCPUs (AMD EPYC), summing to 2.9 min.", "r²SCAN relaxation in a fixed cell, 5 runs (cell with vacuum): from 47 s (12 atoms, 100 k-points, 5 steps) to 14 min (40 atoms, 30 k-points, 7 steps) on 16 vCPUs, summing to 28 min.", "r²SCAN single point, 6 runs: from 21 s (8 atoms, 1,344 k-points) to 3.9 min (40 atoms, 56 k-points, cell with vacuum) on 16 vCPUs (AMD EPYC), summing to 9.3 min.", "r²SCAN single point, 4 runs: from 24 s (4 atoms, 2,352 k-points) to 2.3 min (4 atoms, 2,576 k-points) on 4 vCPUs, summing to 4.5 min.", "Together these used 11 vCPU-hours.", "These runs were for 5 cuts of its faces together."]}}